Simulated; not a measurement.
{"formula": "Hf5TiN5", "space_group": "C2/m", "property": "Bader charges", "method": {"name": "r²SCAN, with Bader's analysis of the density", "program": "our DFT code", "known_error": "In our tests on over 100 crystals, our DFT code's and VASP's mean charges of an element differed by 0.01 e in the median, and by about 0.3 e at most, in perchlorates, where our DFT code's match a calculation with all the electrons."}, "notes": ["Sites are numbered by element in the order of the structure's list, and are given only where an element's atoms differ by 0.05 e or more.", "A Bader charge is not an oxidation state: in a salt it's usually smaller, and in an alloy it also counts how the atoms share the space.", "Our own script averages the atoms' charges, and gives any maximum of the density on a bond between two like atoms of a non-metal or metalloid to those atoms.", "Electrons between the atoms, as in an electride, count as an atom's unless the density has a maximum there.", "The values leave out spin–orbit coupling."], "values": {"mean_charges_e": {"Hf": 1.63, "Ti": 1.74, "N": -1.98}, "charges_of_unlike_sites_e": {"Hf1": 1.12, "Hf2": 1.77, "Hf3": 1.75}, "mean_basin_volumes_Å3": {"Hf": 13.3, "Ti": 8.6, "N": 12.0}}, "structure": {"cell": {"a": 9.977, "b": 4.524, "c": 6.31, "beta": 108.8}, "sites": [["Hf", "2a", 0, 0, 0], ["Hf", "4i", 0.3313, 0, 0.1699], ["Hf", "4i", 0.332, 0, 0.6634], ["Ti", "2c", 0, 0, 0.5], ["N", "2d", 0, 0.5, 0.5], ["N", "4i", 0.1643, 0, 0.8279], ["N", "4i", 0.168, 0, 0.3388]], "relaxed_in": "r²SCAN", "starting_structure": "a calculated one from the Alexandria database"}, "ground_state": {"method": "r²SCAN", "program": "our DFT code", "energy_above_hull_meV_per_atom": 71, "magnetic_order": "none"}, "run_times": {"this_property": ["Our DFT code, r²SCAN single point with Bader charges (11 atoms, 672 k-points): 17 s on 16 vCPUs (AMD EPYC)."]}}